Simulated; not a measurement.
{"formula": "Ba2BiTaO6", "space_group": "C2/m", "property": "electric field gradients and quadrupole couplings", "method": {"name": "r²SCAN", "program": "dft", "known_error": "In our tests on 74 crystals, 83 quadrupole couplings of various elements lay typically 10% from the measured ones, and within 25% four times in five, though small ones can be far off."}, "notes": ["The gradients are for atoms at rest. Vzz is the tensor's principal value of largest size. A coupling is the size of eQVzz/h, for the isotope's tabulated quadrupole moment Q (Stone, IAEA, INDC(NDS)-0833, 2021, and for Bi arXiv:2503.19488). A site's number counts its element's sites in the structure's order. The gradients are calculated with harder PAW data than usual, which can change the gradients at elements other than Bi by about a tenth.", "Spin–orbit coupling is left out, which can move the gradients at and beside Bi and Ta. In our tests it moved some heavy elements' by next to nothing, and Bi's in Bi₂Se₃ by over half.", "The remaining notes are on the crystal's structure and ground state.", "With spin–orbit coupling a gap in r²SCAN is usually too narrow, so it needn't be nearer the real one than the gap without."], "caution": "Some of these results are doubtful; see the notes after them.", "structure": {"cell": {"a": 10.462, "b": 6.046, "c": 6.109, "beta": 125.29}, "sites": [["Ba", "4i", 0.2489, 0, 0.7442], ["Bi", "2a", 0, 0, 0], ["Ta", "2d", 0, 0.5, 0.5], ["O", "4i", 0.2712, 0, 0.2072], ["O", "8j", 0.0347, 0.2678, 0.3073]], "relaxed_in": "r²SCAN", "starting_structure": "a calculated one from the Materials Project"}, "values": {"sites": {"Ba": {"Vzz_1e21_V_per_m2": -5.28, "asymmetry": 0.69, "isotope": "137Ba", "quadrupole_coupling_size_MHz": 30.1, "highest_NQR_line_MHz": 16.2}, "Bi": {"Vzz_1e21_V_per_m2": -0.73, "asymmetry": 0.98, "isotope": "209Bi", "quadrupole_coupling_size_MHz": 7.43, "highest_NQR_line_MHz": 1.14}, "Ta": {"Vzz_1e21_V_per_m2": 1.47, "asymmetry": 0.8, "isotope": "181Ta", "quadrupole_coupling_size_MHz": 113, "highest_NQR_line_MHz": 22.6}, "O1": {"Vzz_1e21_V_per_m2": 2.48, "asymmetry": 0.43, "isotope": "17O", "quadrupole_coupling_size_MHz": 1.53, "highest_NQR_line_MHz": 0.445}, "O2": {"Vzz_1e21_V_per_m2": 2.39, "asymmetry": 0.11, "isotope": "17O", "quadrupole_coupling_size_MHz": 1.48, "highest_NQR_line_MHz": 0.444}}}, "ground_state": {"method": "r²SCAN", "program": "dft", "energy_above_hull_meV_per_atom": 10, "magnetic_order": "none"}, "notes_on_the_results": {"notes": ["By Löwdin's projections, Bi's p orbital along the axis of Vzz holds 0.53 electrons, and the two across it 0.53 each on average. These counts move charge from anions to cations, so they compare only between sites with like neighbours, and to about 0.03 electron. So small an imbalance says little about the gradient.", "Where the asymmetry is near 1, Vzz's sign and axis say little.", "The remaining notes are on the crystal's structure and ground state.", "Without spin–orbit coupling, a wide gap in r²SCAN of an oxide of Bi is typically within about 10% of the measured edge of absorption."]}, "run_times": {"this_property": ["r²SCAN single point with electric field gradients (10 atoms, 6×6×6 k-mesh, 800 eV cutoff): 16 s on 4 vCPUs (AMD EPYC).", "r²SCAN single point (10 atoms, 6×6×6 k-mesh): 9 s on 4 vCPUs (AMD EPYC).", "Together these used 1.7 vCPU-minutes."]}}